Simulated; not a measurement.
{"formula": "Mg2NiSn2", "space_group": "I4_1/amd", "property": "plasma frequency and Fermi velocity", "method": {"name": "r²SCAN", "program": "The DFT code and BoltzTraP2 26.3.1", "known_error": "In our tests on 28 metals, its plasma frequencies missed the measured ones by 13% in the median and were mostly too high, most of all in the magnets Fe and FeSn, at 1.7 and 2.6 times the measured."}, "notes": ["BoltzTraP2 interpolated the bands from 1624 irreducible k-points. The sums over the Fermi surface are at 300 K, without spin–orbit coupling. The plasma frequency is Drude's, unscreened. All electrons are taken to have one mean free path λ, which isn't calculated. Correlations that make electrons heavier are left out.", "The remaining notes are on the crystal's structure and ground state.", "r²SCAN puts grey tin, the reference for Sn, about 0.1 eV per atom too far below white tin, the metal (against the real difference in Mehl et al., arXiv:2010.07168). So a metal's formation energy can be about 0.1 eV too high for each Sn atom, as our fit to measured intermetallics also finds, with a wide scatter. That changes its energy above the hull only where elemental Sn is a competing phase."], "structure": {"origin_choice": 2, "cell": {"a": 4.309, "c": 22.579}, "sites": [["Mg", "8e", 0, 0.25, 0.1995], ["Ni", "4a", 0, 0.75, 0.125], ["Sn", "8e", 0, 0.25, 0.0662]], "relaxed_in": "r²SCAN", "starting_structure": "a calculated one from the Alexandria database"}, "values": {"plasma_frequency_eV": 5.63, "rms_fermi_velocity_1e5_m_per_s": 7.72, "resistivity_times_mean_free_path_1e-16_ohm_m2": 12.7, "lowest_plasma_frequency_eV": 3.92, "highest_plasma_frequency_eV": 6.31, "resistivity_times_mean_free_path_along_best_axis_1e-16_ohm_m2": 10.4, "resistivity_times_mean_free_path_along_worst_axis_1e-16_ohm_m2": 23.1}, "ground_state": {"method": "r²SCAN", "program": "dft", "energy_above_hull_meV_per_atom": 81, "magnetic_order": "none"}, "notes_on_the_results": {"notes": ["The plasma frequency is 6.31 eV in the ab plane and 3.92 along c, with a root mean square of 5.63. On their own k-mesh, these sums have 0.43 states per eV and atom at the Fermi level.", "The resistivity times λ is 10.4 × 10⁻¹⁶ Ω m² in the ab plane and 23.1 along c, with a harmonic mean of 12.7."]}, "run_times": {"this_property": ["r²SCAN single point with band energies (10 atoms, 243 k-points, bands at 51 k-points): 10 s on 4 vCPUs (AMD EPYC).", "r²SCAN single point with band energies, 8 runs (10 atoms, 243 k-points): from 12 s to 44 s (both of those: bands at 320 k-points) on 16 vCPUs (Intel Xeon), summing to 3.0 min.", "BoltzTraP2, band interpolation and Boltzmann transport, 5 runs (10 atoms): from 9 s (8 bands, 244 irreducible k-points) to 32 s (8 bands, 1,624 irreducible k-points) on 4 vCPUs, summing to 70 s.", "Together these used 53 vCPU-minutes."]}}